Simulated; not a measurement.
{"formula": "Ti5CuSn3", "space_group": "P6_3/mcm", "property": "magnetic moments under pressure", "method": {"name": "r²SCAN, from cells of slightly less and more volume with the shape and atoms relaxed, at 0 K", "program": "dft", "known_error": "In our tests of r²SCAN on three strongly magnetic metals, the net moment's fall with pressure was within 12% of the measured one in two of them, but three times too small in YFe₂, and in 29 crystals whose d ln m/d ln V was 1 or more, another meta-GGA found no magnetic order in half, and typically differed by a factor of two in the rest."}, "notes": ["The values leave out spin–orbit coupling.", "The remaining notes are on the crystal's structure and ground state.", "r²SCAN can give a metal moments that are too large, or that the real one lacks, and can choose the wrong order."], "caution": "Some of these results are doubtful; see the notes after them.", "structure": {"cell": {"a": 8.164, "c": 5.563}, "sites": [["Ti", "4d", "1/3", "2/3", 0], ["Ti", "6g", 0.2671, 0, 0.25], ["Cu", "2b", 0, 0, 0], ["Sn", "6g", 0.6168, 0, 0.25]], "relaxed_in": "r²SCAN", "starting_structure": "a calculated one from the Materials Project"}, "values": {"log_moment_slope_with_log_volume": 1.95, "hydrostatic_bulk_modulus_GPa": 119}, "ground_state": {"method": "r²SCAN", "program": "dft", "energy_above_hull_meV_per_atom": 0, "magnetic_order": "ferromagnetic"}, "notes_on_the_results": {"notes": ["With 2% less and more volume (steps of 0.02 in ln V), and the shape and atoms relaxed, in the same magnetic order, the pressure changes by +2.49 and −2.28 GPa, which is a bulk modulus of 119 GPa. Each 1% of volume changes a by 0.31% and c by 0.38%.", "The integral of the spin density's size, which is 0.30 μB per atom, changes by −3.81% when squeezed and by +3.99% when stretched, so d ln m/d ln V is 1.95. The net moment changes by −0.082 and +0.086 μB per formula unit.", "Its elastic constants didn't settle whether the structure is mechanically stable, and these results are for it with its symmetry kept."]}, "run_times": {"this_property": ["r²SCAN relaxation in a fixed cell, 5 runs (18 atoms, 324 k-points, spin-polarised): from 32 s to 1.9 min (both of those: 4 steps) on 16 vCPUs, summing to 5.4 min."]}}